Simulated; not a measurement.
{"formula": "MoZn5", "space_group": "Cmmm", "property": "orbital make-up of the electronic states", "method": {"name": "r²SCAN, with Löwdin's projections of the states", "program": "our DFT code", "known_error": "In our tests on 61 crystals, our DFT code and VASP agreed within 0.05 eV on a centre and 1 point on a share nine times in ten, but another choice of orbitals often changes a share by 10 to 60% of itself, and typically moves a centre by 0.1 eV, or by 0.3 for an early metal's d and 0.7 for a metal's p."}, "notes": ["Our DFT code projects the states on free atoms' orbitals, made orthogonal by Löwdin's method, and our own script averages over energy, so counts and shares are approximate.", "A shell's centre is the mean energy of the middle 80% of its filled states, over all its element's atoms, and its marks are the means around their 10% and 90% points. Its count includes its share of the bonds, so a formally empty shell has one too.", "In our tests against measurement (in arXiv:1505.05245 and arXiv:2007.11150), r²SCAN put the d states of Zn and Cd 1.6 to 3.2 eV too high.", "Energies are from the Fermi level, and states are counted down to −17 eV. A shell may have gaps between its marks, so its centre is a mean and needn't be a level. Weight in a distant band can pull a mark far out, and the centre too.", "Densities of states are of both spins, and are converged to about 5%, except beside narrow peaks and in dips. Those at the Fermi level are averaged over about 0.1 eV, so beside a steep edge they take in its tail."], "caution": "Some of these results are doubtful; see the notes after them.", "structure": {"cell": {"a": 3.791, "b": 11.47, "c": 3.876}, "sites": [["Mo", "2a", 0, 0, 0], ["Zn", "2c", 0.5, 0, 0.5], ["Zn", "4i", 0, 0.3279, 0], ["Zn", "4j", 0, 0.1649, 0.5]], "relaxed_in": "r²SCAN", "starting_structure": "a calculated one from the Alexandria database"}, "values": {"filled_shells": {"Mo 4d": {"electrons_per_atom": 6.3, "centre_eV": -2.11, "lower_mark_eV": -5.7, "upper_mark_eV": -0.6}, "Zn 3d": {"electrons_per_atom": 10.0, "centre_eV": -7.75, "lower_mark_eV": -8.5, "upper_mark_eV": -7.2}}, "states_at_the_fermi_level_per_eV_per_atom": 0.36, "mean_states_per_eV_per_atom_in_ranges_from_the_fermi_level": {"−1.5 to 0 eV": 0.4, "−0.3 to 0 eV": 0.29, "0 to 0.3 eV": 0.3, "0 to 1.5 eV": 0.42}, "shares_at_the_fermi_level_percent": {"Mo 4d": 53, "Zn 3d": 3, "the rest": 44}, "states_at_the_fermi_level_per_eV_per_atom_of_its_element": {"Mo 4d": 1.14, "Zn 3d": 0.012}}, "ground_state": {"method": "r²SCAN", "program": "our DFT code", "energy_above_hull_meV_per_atom": 54, "magnetic_order": "none"}, "notes_on_the_results": {"notes": ["Within 1.5 eV of the Fermi level the density of states, per eV and atom and averaged over about 0.1 eV, is highest (0.66) at the lower end of that range. Within 1.5 eV of the Fermi level it is lowest (0.22) at +0.30 eV.", "The rest of the states lies in shells that aren't named, such as most elements' outer s, or in no orbital, as between the atoms. At the Fermi level it is so large that the named shells are a poor description. Most metals' empty p shells aren't projected on, so their neighbours' counts and shares take in part of that weight."]}, "run_times": {"this_property": ["Our DFT code, r²SCAN single point with density of states (6 atoms, 900 k-points, 5,508-point k-mesh for the density of states): 17 s on 16 vCPUs (AMD EPYC)."]}}